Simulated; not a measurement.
{"formula": "Bi6GeTe10", "space_group": "R-3m", "property": "orbital make-up of the electronic states", "method": {"name": "r²SCAN+rVV10, with Löwdin's projections of the states", "program": "our DFT code", "known_error": "In our tests on 61 crystals, our DFT code and VASP agreed within 0.05 eV on a centre and 1 point on a share nine times in ten, but another choice of orbitals often changes a share by 10 to 60% of itself, and typically moves a centre by 0.1 eV, or by 0.3 for an early metal's d and 0.7 for a metal's p."}, "notes": ["Our DFT code projects the states on free atoms' orbitals, made orthogonal by Löwdin's method, and our own script averages over energy, so counts and shares are approximate.", "A shell's centre is the mean energy of the middle 80% of its filled states, over all its element's atoms, and its marks are the means around their 10% and 90% points. Its count includes its share of the bonds, so a formally empty shell has one too.", "Energies are from the valence-band top, and states are counted down to −17 eV. A shell may have gaps between its marks, so its centre is a mean and needn't be a level. Weight in a distant band can pull a mark far out, and the centre too.", "The shares of the highest filled and the lowest empty state are means over any states that are degenerate with them. Those within 0.3 eV can differ, since a flatter band nearby can outweigh that state.", "The rest of the states lies in shells that aren't named, such as most elements' outer s, or in no orbital, as between the atoms.", "These states are calculated without spin–orbit coupling, which would split Bi 6p and Te 5p, and could mix or swap the make-up of the band edges.", "The remaining notes are on the crystal's structure and ground state.", "Without spin–orbit coupling, the gap in r²SCAN+rVV10 of a compound of Pb, Bi or Po can be far wider than the real one, as it is in PbTe and Bi₂Te₃.", "With spin–orbit coupling a gap in r²SCAN+rVV10 is usually too narrow, so it needn't be nearer the real one than the gap without."], "structure": {"cell": {"a": 4.37, "c": 104.721}, "sites": [["Ge", "3a", 0, 0, 0], ["Bi", "6c", 0, 0, 0.2365], ["Bi", "6c", 0, 0, 0.2979], ["Bi", "6c", 0, 0, 0.4693], ["Te", "6c", 0, 0, 0.0519], ["Te", "6c", 0, 0, 0.1164], ["Te", "6c", 0, 0, 0.1809], ["Te", "6c", 0, 0, 0.349], ["Te", "6c", 0, 0, 0.4137]], "relaxed_in": "r²SCAN+rVV10", "starting_structure": "a guess, made by putting other elements into a known structure and scaling its cell"}, "values": {"filled_shells": {"Ge 4s": {"electrons_per_atom": 1.9, "centre_eV": -7.17, "lower_mark_eV": -10.8, "upper_mark_eV": -0.9}, "Ge 4p": {"electrons_per_atom": 2.1, "centre_eV": null, "lower_mark_eV": null, "upper_mark_eV": -1.6}, "Bi 6s": {"electrons_per_atom": 2.0, "centre_eV": -10.9, "lower_mark_eV": -12.9, "upper_mark_eV": -4.8}, "Bi 6p": {"electrons_per_atom": 2.6, "centre_eV": null, "lower_mark_eV": null, "upper_mark_eV": -1.8}, "Te 5s": {"electrons_per_atom": 1.9, "centre_eV": -10.84, "lower_mark_eV": -12.6, "upper_mark_eV": -7.5}, "Te 5p": {"electrons_per_atom": 4.3, "centre_eV": -2.35, "lower_mark_eV": -5.1, "upper_mark_eV": -0.7}}, "shares_within_0.3_eV_of_the_valence_band_top_percent": {"Te 5p": 80, "Bi 6s": 6, "Ge 4s": 5, "Bi 6p": 5, "Te 5s": 2, "the rest": 2}, "shares_within_0.3_eV_of_the_conduction_band_bottom_percent": {"Bi 6p": 54, "Te 5p": 18, "Ge 4p": 15, "Te 5s": 8, "Bi 6s": 1, "the rest": 4}, "shares_of_the_highest_filled_state_percent": {"Te 5p": 82, "Bi 6s": 11, "Bi 6p": 1, "Ge 4s": 1, "Te 5s": 1, "the rest": 3}, "shares_of_the_lowest_empty_state_percent": {"Bi 6p": 58, "Te 5s": 21, "Ge 4p": 12, "Te 5p": 5, "Bi 6s": 1, "the rest": 4}}, "ground_state": {"method": "r²SCAN+rVV10", "program": "our DFT code", "energy_above_hull_meV_per_atom": 7, "magnetic_order": "none"}, "notes_on_the_results": {"notes": ["Part of Ge 4p lies far down, among the s bands, which pull its lower mark down to −10.2 eV, and can pull its centre too, which comes out at −3.66 eV, so neither is given as a value.", "Part of Bi 6p lies far down, among the s bands, which pull its lower mark down to −9.1 eV, and can pull its centre too, which comes out at −3.63 eV, so neither is given as a value."]}, "run_times": {"this_property": ["Our DFT code, r²SCAN+rVV10 single point with density of states (17 atoms, 8×8×8 k-mesh, 15×15×15 k-mesh for the density of states): 3.6 min on 16 vCPUs (AMD EPYC)."]}}